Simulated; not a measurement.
{"formula": "GaBO3", "space_group": "R-3c", "property": "the gap, split-off energies, and Rashba and valley splittings of an insulator", "method": {"name": "a study of the band edges with spin–orbit coupling, starting from the crystal as relaxed in r²SCAN", "program": "dft", "settings": {"functional": "r2SCAN"}, "run_in": "r²SCAN with spin–orbit coupling", "as_run": ["The DFT code calculated the crystal again in r²SCAN with spin–orbit coupling, self-consistently and with no atom moved."], "in_general": "The DFT code finds the band edges self-consistently with spin–orbit coupling, on the ground state's structure. A Rashba or other linear coefficient is half the slope at which the spins' branches part, from where time reversal joins them. In r²SCAN, split-off energies lie typically 5% under the measurements in Carrier and Wei (arXiv:cond-mat/0403409). One giant Rashba splitting matches Sakano's photoemission (arXiv:1205.3005). The gaps are too narrow. The DFT code gives the levels and spins. Our own scripts take their differences and slopes, and take the crystal field out of a split-off energy by Hopfield's model."}, "notes": ["The DFT code calculated the crystal again in r²SCAN with spin–orbit coupling, self-consistently and with no atom moved.", "The crystal has an inversion, which with time reversal keeps every level twofold, so no band's spins are split."], "structure": {"cell": {"a": 4.572, "c": 14.198}, "sites": [["Ga", "6b", 0, 0, 0], ["B", "6a", 0, 0, 0.25], ["O", "18e", 0.301, 0, 0.25]], "relaxed_in": "r²SCAN", "starting_structure": "a measured one from the Crystallography Open Database"}, "values": {"band_gap_with_spin–orbit_coupling_in_r²SCAN_in_eV": 5.03, "split-off_energy_of_the_valence_edge_in_r²SCAN_in_eV": null, "spin_splitting_at_the_valence_edge_in_r²SCAN_in_meV": 0, "linear_coefficient_of_the_valence_edge's_spin_splitting_in_r²SCAN_in_eV_Å": 0, "share_of_Rashba's_pattern_in_the_valence_edge's_spins_in_r²SCAN_in_%": 0, "share_of_the_valence_edge's_spins_on_one_axis_in_r²SCAN_in_%": null, "overall_share_of_the_valence_edge's_spins_on_one_axis_in_r²SCAN_in_%": null, "split-off_energy_of_the_conduction_edge_in_r²SCAN_in_eV": null, "spin_splitting_at_the_conduction_edge_in_r²SCAN_in_meV": 0, "linear_coefficient_of_the_conduction_edge's_spin_splitting_in_r²SCAN_in_eV_Å": 0, "share_of_Rashba's_pattern_in_the_conduction_edge's_spins_in_r²SCAN_in_%": 0, "share_of_the_conduction_edge's_spins_on_one_axis_in_r²SCAN_in_%": null, "overall_share_of_the_conduction_edge's_spins_on_one_axis_in_r²SCAN_in_%": null, "valley_splitting_of_the_valence_edge_in_r²SCAN_in_meV": 0}, "notes_on_the_results": {"notes": ["Band gap with the coupling: 5.03 eV, direct, at Γ, against 5.03 eV without it.", "Without the coupling, neither edge is a threefold level that lies clear of the other bands, so no split-off energy is given."]}, "run_times": {"this_calculation": ["r²SCAN+SOC single point with band energies (10 atoms, 100 k-points, with a search for the band edges over many further k-points): 8 s on 16 vCPUs (Intel Xeon)."]}}